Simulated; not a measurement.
{"series": "Responses to fields and strains: ZrO2 with 2n Gd on cation sites and n anion vacancies, in a cell of 32 formula units, as a (111) film at -2% strain", "what_changes": "the number n", "about": "These values are gathered from the members' own records, and the series may have further members that aren't given here. A pair of members is compared in the methods that have both. The methods disagree on it if two put it in opposite orders, each by more than any stated margin, and it's otherwise too close to tell if one is within that margin. Signs are counted likewise. A percentage is null where the mean size is within the margin. Agreement between methods doesn't show that they're right.", "quantities": [{"quantity": "the polar phase's static permittivity normal to the film", "methods_and_checks": ["DFT, for one domain at 0 K, from structures that the learned potential PET-MAD proposed. Each functional has its own relaxations. Against measurements, the static permittivity of stress-free cells in r²SCAN+rVV10 had errors of −31 to +145% (8 values) in HfO2 and its alloys and −11 to +27% (6 values) in ZrO2 and its alloys."], "members": [{"member": "n = 0 (Zr32O64)", "r²SCAN+rVV10": 25.0, "r²SCAN": 25.9, "PBEsol": 26.3, "LDA": 24.5}, {"member": "n = 1 (Zr30Gd2O63)", "note": "In every method the polar cell lies 37 to 38% of the way from the pure phase to the tetragonal phase, so its piezoelectric constants can be far from an undistorted one's.", "r²SCAN+rVV10": 30.3, "r²SCAN": 30.6, "PBEsol": 31.9}, {"member": "n = 2 (Zr28Gd4O62)", "note": "No value in r²SCAN+rVV10. It relaxed to a structure nearer to the tetragonal phase."}], "agreement": {"margin": 0.3, "all methods": {"on_each_member's_sign": {"agree": 2, "disagree": 0}, "on_each_pair's_order": {"agree": 1, "disagree": 0}}, "r²SCAN against r²SCAN+rVV10": {"on_each_member's_sign": {"agree": 2, "disagree": 0}, "on_each_pair's_order": {"agree": 1, "disagree": 0}, "mean_difference": 0.6, "mean_absolute_difference_as_percent_of_the_mean_size": 2.2, "mean_absolute_difference_in_changes_between_members_as_percent_of_their_mean_size": 11.3}, "PBEsol against r²SCAN+rVV10": {"on_each_member's_sign": {"agree": 2, "disagree": 0}, "on_each_pair's_order": {"agree": 1, "disagree": 0}, "mean_difference": 1.45, "mean_absolute_difference_as_percent_of_the_mean_size": 5.2, "mean_absolute_difference_in_changes_between_members_as_percent_of_their_mean_size": 5.7}}}, {"quantity": "the polar phase's e33, in C/m²", "methods_and_checks": ["DFT, for one domain at 0 K, from structures that the learned potential PET-MAD proposed. Each functional has its own relaxations. Signs are for an axis along the polarisation, as counted from the fluorite structure. This quantity wasn't checked against measurements in HfO2 or ZrO2."], "members": [{"member": "n = 0 (Zr32O64)", "r²SCAN+rVV10": -2.21, "r²SCAN": -1.94, "PBEsol": -2.08, "LDA": -2.4}, {"member": "n = 1 (Zr30Gd2O63)", "note": "In every method the polar cell lies 37 to 38% of the way from the pure phase to the tetragonal phase, so its piezoelectric constants can be far from an undistorted one's.", "r²SCAN+rVV10": -0.01, "r²SCAN": 0.19, "PBEsol": 0.17}, {"member": "n = 2 (Zr28Gd4O62)", "note": "No value in r²SCAN+rVV10. It relaxed to a structure nearer to the tetragonal phase."}], "agreement": {"margin": 0.015, "all methods": {"on_each_member's_sign": {"agree": 1, "disagree": 0, "too_close_to_tell": 1}, "on_each_pair's_order": {"agree": 1, "disagree": 0}}, "r²SCAN against r²SCAN+rVV10": {"on_each_member's_sign": {"agree": 1, "disagree": 0, "too_close_to_tell": 1}, "on_each_pair's_order": {"agree": 1, "disagree": 0}, "mean_difference": 0.235, "mean_absolute_difference_as_percent_of_the_mean_size": 21.2, "mean_absolute_difference_in_changes_between_members_as_percent_of_their_mean_size": 3.2}, "PBEsol against r²SCAN+rVV10": {"on_each_member's_sign": {"agree": 1, "disagree": 0, "too_close_to_tell": 1}, "on_each_pair's_order": {"agree": 1, "disagree": 0}, "mean_difference": 0.155, "mean_absolute_difference_as_percent_of_the_mean_size": 14.0, "mean_absolute_difference_in_changes_between_members_as_percent_of_their_mean_size": 2.3}}}, {"quantity": "the polar phase's d33 with its plane clamped, in pm/V", "methods_and_checks": ["DFT, for one domain at 0 K, from structures that the learned potential PET-MAD proposed. Each functional has its own relaxations. Signs are for an axis along the polarisation, as counted from the fluorite structure. This quantity wasn't checked against measurements in HfO2 or ZrO2."], "members": [{"member": "n = 0 (Zr32O64)", "r²SCAN+rVV10": -3.53, "r²SCAN": -3.79, "PBEsol": -3.43, "LDA": -3.14}, {"member": "n = 1 (Zr30Gd2O63)", "note": "In every method the polar cell lies 37 to 38% of the way from the pure phase to the tetragonal phase, so its piezoelectric constants can be far from an undistorted one's.", "r²SCAN+rVV10": -0.15, "r²SCAN": -0.12, "PBEsol": 0.58}, {"member": "n = 2 (Zr28Gd4O62)", "note": "No value in r²SCAN+rVV10. It relaxed to a structure nearer to the tetragonal phase."}], "agreement": {"margin": 0.05, "all methods": {"on_each_member's_sign": {"agree": 1, "disagree": 1}, "on_each_pair's_order": {"agree": 1, "disagree": 0}}, "r²SCAN against r²SCAN+rVV10": {"on_each_member's_sign": {"agree": 2, "disagree": 0}, "on_each_pair's_order": {"agree": 1, "disagree": 0}, "mean_difference": -0.115, "mean_absolute_difference_as_percent_of_the_mean_size": 7.9, "mean_absolute_difference_in_changes_between_members_as_percent_of_their_mean_size": 8.6}, "PBEsol against r²SCAN+rVV10": {"on_each_member's_sign": {"agree": 1, "disagree": 1}, "on_each_pair's_order": {"agree": 1, "disagree": 0}, "mean_difference": 0.415, "mean_absolute_difference_as_percent_of_the_mean_size": 22.6, "mean_absolute_difference_in_changes_between_members_as_percent_of_their_mean_size": 18.6}}}, {"quantity": "the tetragonal phase's static permittivity normal to the film, with its fourfold axis at about 55° to the film's normal", "methods_and_checks": ["DFT, for one domain at 0 K, from structures that the learned potential PET-MAD proposed. Each functional has its own relaxations. Against measurements, the static permittivity of stress-free cells in r²SCAN+rVV10 had errors of −31 to +145% (8 values) in HfO2 and its alloys and −11 to +27% (6 values) in ZrO2 and its alloys."], "members": [{"member": "n = 0 (Zr32O64)", "r²SCAN+rVV10": 66.5, "r²SCAN": 67.0, "PBEsol": 71.1, "LDA": 49.6}, {"member": "n = 1 (Zr30Gd2O63)", "note": "In r²SCAN the tetragonal cell has distorted with the cell's own period, and only 76% of the Hf and Zr that could have eight bonds keep them. That can halve its permittivity. The other methods are in a less distorted form.", "r²SCAN+rVV10": 41.9, "r²SCAN": 50.7, "PBEsol": 43.6, "LDA": 41.9}, {"member": "n = 2 (Zr28Gd4O62)", "note": "In r²SCAN+rVV10, r²SCAN and PBEsol the tetragonal cell has distorted with the cell's own period, and only 62 to 67% of the Hf and Zr that could have eight bonds keep them. That can halve its permittivity.", "r²SCAN+rVV10": 40.6, "r²SCAN": 42.5, "PBEsol": 50.0, "LDA": 35.1}], "agreement": {"margin": 0.5, "all methods": {"on_each_member's_sign": {"agree": 3, "disagree": 0}, "on_each_pair's_order": {"agree": 2, "disagree": 1}}, "r²SCAN against r²SCAN+rVV10": {"on_each_member's_sign": {"agree": 3, "disagree": 0}, "on_each_pair's_order": {"agree": 3, "disagree": 0}, "mean_difference": 3.73, "mean_absolute_difference_as_percent_of_the_mean_size": 7.5, "mean_absolute_difference_in_changes_between_members_as_percent_of_their_mean_size": 32.0}, "PBEsol against r²SCAN+rVV10": {"on_each_member's_sign": {"agree": 3, "disagree": 0}, "on_each_pair's_order": {"agree": 2, "disagree": 1}, "mean_difference": 5.23, "mean_absolute_difference_as_percent_of_the_mean_size": 10.5, "mean_absolute_difference_in_changes_between_members_as_percent_of_their_mean_size": 29.7}, "LDA against r²SCAN+rVV10": {"on_each_member's_sign": {"agree": 3, "disagree": 0}, "on_each_pair's_order": {"agree": 3, "disagree": 0}, "mean_difference": -7.47, "mean_absolute_difference_as_percent_of_the_mean_size": 15.0, "mean_absolute_difference_in_changes_between_members_as_percent_of_their_mean_size": 65.3}}}]}